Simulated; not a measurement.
{"formula": "PdCu3Al2", "space_group": "Fddd", "property": "optical response and colour of a metal", "method": {"name": "r²SCAN", "program": "dft", "known_error": "In our tests on 21 metals, its reflectance near 633 nm missed the measured one by 4 percentage points in the median, but by 19 to 28 in copper, TiN and AuAl₂, and in an earlier test by 38 in VN."}, "notes": ["The spectrum is that of independent particles, without local fields or spin–orbit coupling. The free electrons' damping isn't calculated, but taken as 0.1 eV. The transitions between bands are smeared by 0.1 eV, and their lifetimes, which would smooth peaks and dips, are left out.", "A reflectance is a flat surface's at normal incidence, and the colour is that of its mirror reflection in daylight. They and ε are means over polarisations. The film is free-standing and has that mean ε, and the sunlight is AM1.5G. The sphere is far smaller than the wavelength, and a value for a range is a mean over photon energy. The dip is the lowest clear local minimum from 390 to 750 nm, and its place is only rough.", "r²SCAN puts the filled d bands of Cu too high, so any transitions from them begin too low, in a true metal by some tenths of an eV.", "The lowest plasmon is taken as the first energy at which ε₁ rises through zero with an ε₂ under 2, or under 5 if that zero is sharp. The strongest peak of energy loss can lie far higher. Over 8 eV ε₁ often grazes zero, so the plasmon can be many eV wide, and another zero could have counted. Its energy hasn't been tested against measurement."], "structure": {"origin_choice": 2, "cell": {"a": 5.166, "b": 7.784, "c": 15.377}, "sites": [["Pd", "8a", 0.125, 0.125, 0.125], ["Cu", "8b", 0.125, 0.125, 0.625], ["Cu", "16g", 0.125, 0.125, 0.4652], ["Al", "16g", 0.125, 0.125, 0.299]], "relaxed_in": "r²SCAN", "starting_structure": "a calculated one from the Alexandria database"}, "values": {"unscreened_plasma_energy_of_free_electrons_eV": 6.55, "least_unscreened_plasma_energy_over_polarisations_eV": 5.62, "polarisation_of_plasmon_and_onset": "along c", "lowest_plasmon_eV": 17.12, "interband_onset_eV": null, "reflectance_percent": {"450 nm": 51, "550 nm": 49, "633 nm": 68, "650 nm": 70}, "permittivity_at_633_nm": {"ε1": -9.4, "ε2": 9.1}, "dip_in_reflectance": {"wavelength_nm": 520, "reflectance_percent": 46}, "interband_ε2": {"0.5 eV": 78, "0.75 eV": 36, "1 eV": 36, "1.25 eV": 27, "1.5 eV": 17, "2 eV": 8.5, "3 eV": 12, "5 eV": 7.0}, "plasmonic_quality_−ε1/ε2_at_633_nm": 1.0, "colour_CIELAB": {"L*": 78, "a*": 12, "b*": 3, "C*": 12}, "sunlight_absorbed_by_an_opaque_piece_percent": 30, "daylight_through_a_10_nm_film_percent": 39, "width_of_hyperbolic_range_eV": 0.0, "absorption_of_a_small_sphere_in_water_um2_per_um3": {"400 to 700 nm": 21, "700 to 1350 nm": 3.1}, "mean_interband_ε2_from_800_to_2500_nm": 35}, "ground_state": {"method": "r²SCAN", "program": "dft", "energy_above_hull_meV_per_atom": 58, "magnetic_order": "none"}, "notes_on_the_results": {"notes": ["The free electrons' plasma energy is 6.55 eV (6.8 along a, 5.6 along b and 7.1 along c). The plasmon is given for light polarised along c, where the crystal conducts best. With the transitions between bands, the lowest plasmon lies at 17.12 eV, where that polarisation's ε₁ rises through zero and ε₂, with the free electrons' part, is 0.84.", "Up to 8 eV, the mean ε₂ of the transitions between bands has a local peak of 13 at 2.7 eV. For light polarised along c, the ε₂ of the transitions between bands is already over 1 at 0.3 eV, the lowest energy that is looked at, so no onset is given. A clear window, in which it stays under 1 just above the plasmon, is looked for only where the plasmon lies under 5 eV.", "At 633 nm, by axis, ε is −5.6 + 9.8i along a, −11 + 11i along b and −11 + 6.4i along c. Depending on the polarisation, it reflects 57% along a, 70% along b and 77% along c, a contrast of 20 points.", "Between 0.5 and 5 eV, a small sphere of it in water absorbs with its most prominent peak at 2.20 eV, where its cross-section for each volume is 26 μm² per μm³ and ε is −3.9 + 7.0i for the polarisation that absorbs most. By 5 eV that cross-section has risen further, to 68. The sphere's plasmon needs ε₁ near −3.5 and a small ε₂."]}, "run_times": {"this_property": ["r²SCAN single point with independent-particle optics (12 atoms, 384 k-points, 192-point k-mesh for the optics, 143 bands, k·p interpolation between the k-points): 4.0 min on 4 vCPUs (Intel Xeon)."]}}